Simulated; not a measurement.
{"formula": "Ti3Al5", "space_group": "Pmmm", "property": "plasma frequency and Fermi velocity", "method": {"name": "r²SCAN", "program": "The DFT code and BoltzTraP2 26.3.1", "known_error": "In our tests on 28 metals, its plasma frequencies missed the measured ones by 13% in the median and were mostly too high, most of all in the magnets Fe and FeSn, at 1.7 and 2.6 times the measured."}, "notes": ["BoltzTraP2 interpolated the bands from 1800 irreducible k-points. The sums over the Fermi surface are at 300 K, without spin–orbit coupling. The plasma frequency is Drude's, unscreened. All electrons are taken to have one mean free path λ, which isn't calculated. Correlations that make electrons heavier are left out."], "caution": "The crystal's structure or ground state is in some doubt; see the notes after the results.", "structure": {"cell": {"a": 3.901, "b": 4.02, "c": 8.078}, "sites": [["Ti", "1a", 0, 0, 0], ["Ti", "2s", 0.5, 0, 0.2652], ["Al", "1c", 0, 0, 0.5], ["Al", "1f", 0.5, 0.5, 0], ["Al", "1h", 0.5, 0.5, 0.5], ["Al", "2r", 0, 0.5, 0.2423]], "relaxed_in": "r²SCAN", "starting_structure": "a calculated one from the Materials Project"}, "values": {"plasma_frequency_eV": 3.79, "rms_fermi_velocity_1e5_m_per_s": 4.1, "resistivity_times_mean_free_path_1e-16_ohm_m2": 15.3, "lowest_plasma_frequency_eV": 3.45, "highest_plasma_frequency_eV": 4.2, "resistivity_times_mean_free_path_along_best_axis_1e-16_ohm_m2": 13.3, "resistivity_times_mean_free_path_along_worst_axis_1e-16_ohm_m2": 17.0}, "ground_state": {"method": "r²SCAN", "program": "dft", "energy_above_hull_meV_per_atom": 14, "magnetic_order": "none"}, "notes_on_the_results": {"notes": ["The plasma frequency is 4.20 eV along a, 3.69 along c and 3.45 along b, with a root mean square of 3.79. On their own k-mesh, these sums have 0.52 states per eV and atom at the Fermi level.", "The resistivity times λ is 13.3 × 10⁻¹⁶ Ω m² along a, 16.1 along b and 17.0 along c, with a harmonic mean of 15.3.", "The remaining notes are on the crystal's structure and ground state.", "Another structure of this formula, one from Alexandria in space group I4/mmm, lies 6 meV per atom below the crystal."]}, "run_times": {"this_property": ["r²SCAN single point with band energies (8 atoms, 360 k-points, bands at 115 k-points): 11 s on 4 vCPUs (AMD EPYC).", "r²SCAN single point with band energies, 6 runs (8 atoms, 360 k-points): from 5 s (bands at 276 k-points) to 14 s (bands at 1,800 k-points) on 16 vCPUs (AMD EPYC), summing to 47 s.", "BoltzTraP2, band interpolation and Boltzmann transport, 4 runs (8 atoms, 5 bands): from 4 s (115 irreducible k-points) to 16 s (1,800 irreducible k-points) on 4 vCPUs (AMD EPYC), summing to 30 s.", "Together these used 15 vCPU-minutes."]}}